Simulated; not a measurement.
{"material": "amorphous SiO₂/largely crystalline HfO₂ with an oxide layer of 50% Dy and 50% W", "family": "dipole layers between amorphous silica and largely crystalline hafnia", "design": {"dopant": "Dy", "codopant": "W", "share": 50}, "added_cations_1e14_per_cm2": {"Dy": 3.63, "W": 3.63}, "method": "Learned potentials made this structure. NEP89 quenched the two films, and PET-MAD relaxed them, and then, with every mass set to 25 u, melted the middle of the stack at 5000 K, held it at 3200 K for 4.5 ps, cooled it to 1400 K in 9 ps and then to 100 K, and relaxed it. r²SCAN in our DFT code at 500 eV (PAW, Γ point, dipole correction) then relaxed it for up to 12 steps, towards 0.12 eV/Å. Atoms tagged 0 stayed where the potentials put them, and those tagged 2 moved as one body. The undoped stacks' and crystalline oxides' values were calculated beforehand in our DFT code, with the same PAW files. A threshold shift is the vacuum step of a blank, which is the same stack with a layer of HfO₂, less this stack's. The learned potential is poor for open 4f shells, so it melted Y in place of Dy, and only the DFT relaxation tells the two apart. There Dy is trivalent, with its 4f electrons held in the core, so their levels are left out of the gap.", "check_against_measurements": "This method missed its check: for six elements, differences between mean shifts were 0.32 V off, where 0.25 was allowed and predicting no change gives 0.44. That supports a large change's direction, and not its size. The other quantities are unchecked. Measured with Dy alone, in other stacks: about −0.25 V from a 1 nm cap, of which an unknown share reached the interface (Van Elshocht et al., Journal of Vacuum Science and Technology B 27, 209, 2009). No measured shift was compared for W.", "limits": "There is no silicon channel, gate metal or fixed charge, and the layer was put at the interface by hand. The potentials have no explicit long-range electrostatics. PET-MAD's energies favour large dipoles more than r²SCAN's do, so it probably exaggerates differences between layers. The slab's free faces can set its gap. The melt's height is fixed by an assumed volume for each oxide, which the added thickness mostly repeats.", "note": "This is one small glass. Its step scatters from glass to glass by 0.6 to 1.2 V, depending on the layer, so only the mean of many is a prediction. A state's shares are as our DFT code divides it among the atoms, and another division would give other shares.", "caution": "Some of these results are doubtful; see the notes after them.", "zero_of_the_shifts": "The blank only adds HfO₂ to HfO₂, which should shift nothing, yet its vacuum step lies 0.26 ± 0.05 V from that of the stack with no layer, for an unknown cause. So the zero of these shifts is unsure by about that much, and those from the blank were mostly more negative than the measured ones.", "threshold_shift_of_all_cells_V": {"mean": -0.297, "standard_error": 0.073, "cells": 128, "mean_from_the_stack_with_no_layer": -0.032}, "r2SCAN": {"vacuum_step_hafnia_less_silica_eV": -0.918, "slab_gap_eV": 2.867, "highest_filled_state_shares": {"O": 0.94, "Si": 0.01, "Hf": 0.03, "Dy": 0.01, "W": 0.0}, "lowest_empty_state_shares": {"O": 0.4, "Si": 0.01, "Hf": 0.04, "Dy": 0.01, "W": 0.55}, "threshold_shift_V": -0.988, "largest_force_left_eV_per_angstrom": 0.08, "dopants": {"Dy": {"effective_coordination_number": 5.81, "oxygen_bond_angstrom": 2.276, "share_of_its_oxygens_on_Si": 0.18, "share_of_its_oxygens_on_Hf": 0.64}, "W": {"effective_coordination_number": 4.39, "oxygen_bond_angstrom": 1.818, "share_of_its_oxygens_on_Si": 0.11, "share_of_its_oxygens_on_Hf": 0.56}}, "Si_O_Si_bridges": 45, "oxygens_on_one_Si": 6, "O_O_bonds": 0}, "structure_from_the_learned_potentials": {"cell_angstrom": [10.5, 10.5, 30.0], "elements": "O O O O O Si O Si O O O O Si O Si O Si O Si O O O O Si O Si Si Si O Si O O O Si O Si Si O Si Si O O Si O O Si O Si O O O O O O O Si Si O O O O Si O O O O O O Si O O Si O Hf O O O O Hf Hf O O Hf O O Hf O O Hf O Hf O O O O O Hf O Hf O O O O O O O Hf O O O Hf Hf Hf O O Hf O Hf Hf O O O Hf Hf Hf O O O O O O Hf Hf Hf O O Hf O O O O O O Hf O Dy O O Dy W Dy Dy O O O W O W O O O O O O W O O O O O", "tags": "00010111010101100110000000010110111000000010110111001100010111111011110112222121121122112121222212112222122121122112121222111122211211121111121211111111111111111111111111", "positions_angstrom": [[1.98, 3.914, 7.914], [7.871, 2.614, 8.032], [5.545, 5.747, 6.536], [4.239, 6.771, 8.789], [4.013, 0.08, 5.956], [2.027, 1.641, 11.897], [3.138, 4.326, 10.018], [1.951, 4.516, 11.049], [9.98, 6.447, 5.154], [8.341, 2.532, 12.612], [4.756, 4.007, 8.303], [6.199, 1.443, 11.394], [0.583, 4.335, 8.643], [5.486, 8.498, 10.48], [4.17, 8.852, 11.357], [0.914, 9.46, 8.893], [7.845, 2.907, 6.417], [1.413, 3.16, 11.784], [2.103, 10.385, 9.485], [8.814, 4.104, 5.895], [8.344, 1.584, 5.581], [6.611, 7.559, 8.213], [1.002, 4.284, 5.5], [5.262, 9.753, 6.572], [1.362, 9.98, 6.379], [8.335, 0.04, 6.104], [10.143, 5.045, 5.994], [7.781, 1.315, 11.698], [5.351, 8.254, 5.948], [6.056, 4.527, 13.584], [3.375, 10.253, 14.948], [2.798, 0.661, 8.207], [9.936, 4.621, 12.702], [4.696, 10.42, 14.015], [3.598, 1.781, 11.545], [9.176, 7.733, 5.792], [5.084, 4.227, 6.734], [10.095, 8.07, 7.089], [2.203, 3.553, 6.326], [0.196, 9.522, 7.444], [6.27, 3.27, 6.166], [4.989, 9.603, 8.159], [4.995, 2.06, 12.287], [9.394, 0.018, 7.359], [8.564, 1.336, 10.275], [4.355, 5.207, 9.418], [2.123, 1.965, 6.021], [4.14, 6.017, 12.221], [4.472, 9.895, 12.512], [4.949, 1.499, 13.799], [6.756, 10.362, 6.443], [8.835, 9.25, 5.175], [3.635, 7.544, 12.11], [7.488, 1.288, 15.389], [10.26, 2.956, 8.816], [2.582, 0.539, 6.608], [6.294, 7.138, 6.665], [3.113, 9.409, 10.279], [7.734, 7.048, 5.984], [5.218, 3.609, 12.516], [8.426, 3.932, 10.447], [8.559, 4.096, 12.099], [7.381, 4.983, 12.76], [2.646, 5.273, 12.305], [1.431, 0.812, 10.648], [10.331, 5.324, 7.597], [5.011, 5.636, 10.874], [0.775, 5.076, 10.084], [8.757, 2.709, 9.387], [6.363, 3.8, 14.965], [3.7, 4.014, 5.917], [5.261, 8.128, 8.927], [1.952, 10.058, 20.735], [1.865, 7.364, 23.318], [5.362, 0.681, 24.846], [0.114, 0.994, 23.02], [5.362, 3.488, 24.784], [1.558, 6.348, 17.467], [8.866, 2.114, 23.314], [5.31, 1.235, 19.519], [3.867, 10.312, 19.042], [1.862, 0.681, 24.841], [3.368, 3.657, 20.714], [5.304, 1.316, 17.291], [5.366, 8.741, 24.792], [5.366, 7.365, 23.323], [7.032, 2.422, 19.064], [2.069, 7.589, 21.229], [3.616, 10.03, 24.418], [3.791, 5.27, 19.669], [0.116, 10.032, 24.416], [8.755, 2.323, 17.294], [3.614, 0.995, 23.026], [8.865, 5.929, 24.843], [5.36, 5.927, 24.846], [7.119, 8.773, 22.841], [1.367, 0.312, 15.317], [0.114, 6.247, 23.024], [8.594, 0.81, 19.204], [5.986, 8.156, 17.019], [1.863, 5.928, 24.839], [3.614, 6.248, 23.023], [1.861, 3.488, 24.779], [7.114, 6.249, 23.031], [5.347, 2.707, 21.103], [3.608, 3.518, 22.829], [0.112, 4.777, 24.408], [6.819, 10.363, 19.163], [0.114, 8.768, 22.838], [8.916, 2.204, 20.858], [0.088, 3.509, 20.578], [3.611, 4.778, 24.41], [5.363, 2.114, 23.317], [8.817, 7.677, 21.262], [5.668, 4.439, 17.493], [7.116, 10.031, 24.422], [6.859, 5.288, 19.834], [1.863, 2.113, 23.31], [6.988, 8.982, 20.771], [1.868, 8.739, 24.787], [8.863, 3.49, 24.782], [0.11, 3.519, 22.825], [1.993, 0.863, 19.133], [6.453, 2.872, 16.788], [0.067, 9.1, 20.718], [7.315, 7.827, 19.076], [7.113, 3.522, 22.831], [7.115, 0.999, 23.032], [8.866, 8.74, 24.796], [3.55, 7.65, 16.027], [10.076, 4.496, 15.908], [7.113, 4.779, 24.415], [7.297, 3.656, 20.728], [3.738, 8.977, 20.715], [9.048, 4.713, 21.06], [8.869, 0.682, 24.843], [2.064, 6.542, 19.52], [9.934, 4.468, 18.626], [0.25, 7.614, 19.399], [5.318, 10.314, 21.1], [3.528, 2.321, 19.266], [3.623, 8.772, 22.836], [8.73, 10.101, 20.825], [8.866, 7.367, 23.324], [1.635, 1.272, 13.419], [8.894, 6.307, 19.553], [8.748, 9.751, 17.671], [7.959, 0.002, 12.686], [0.803, 3.935, 14.095], [7.802, 8.294, 17.206], [4.318, 9.726, 16.964], [5.401, 6.275, 18.605], [1.757, 2.324, 21.156], [1.553, 4.862, 20.593], [8.682, 6.778, 17.208], [10.254, 3.289, 17.206], [5.977, 9.795, 14.729], [1.886, 7.153, 15.903], [1.727, 5.853, 14.707], [1.016, 8.686, 15.49], [5.012, 5.81, 13.572], [0.052, 0.197, 19.297], [2.076, 0.197, 17.186], [0.854, 2.311, 15.903], [8.041, 10.376, 14.555], [0.841, 2.564, 18.621], [3.588, 7.788, 18.989], [5.378, 7.675, 21.146], [9.813, 0.162, 14.762], [8.132, 8.708, 15.343]]}, "structure_after_r2SCAN": {"cell_angstrom": [10.5, 10.5, 30.0], "elements": "O O O O O Si O Si O O O O Si O Si O Si O Si O O O O Si O Si Si Si O Si O O O Si O Si Si O Si Si O O Si O O Si O Si O O O O O O O Si Si O O O O Si O O O O O O Si O O Si O Hf O O O O Hf Hf O O Hf O O Hf O O Hf O Hf O O O O O Hf O Hf O O O O O O O Hf O O O Hf Hf Hf O O Hf O Hf Hf O O O Hf Hf Hf O O O O O O Hf Hf Hf O O Hf O O O O O O Hf O Dy O O Dy W Dy Dy O O O W O W O O O O O O W O O O O O", "tags": "00010111010101100110000000010110111000000010110111001100010111111011110112222121121122112121222212112222122121122112121222111122211211121111121211111111111111111111111111", "positions_angstrom": [[1.98, 3.914, 7.914], [7.871, 2.614, 8.032], [5.545, 5.747, 6.536], [4.238, 6.787, 8.777], [4.013, 0.08, 5.956], [2.096, 1.656, 11.86], [3.132, 4.387, 9.978], [1.957, 4.532, 11.024], [9.98, 6.447, 5.154], [8.361, 2.503, 12.587], [4.756, 4.007, 8.303], [6.242, 1.431, 11.332], [0.583, 4.335, 8.643], [5.512, 8.49, 10.474], [4.186, 8.83, 11.337], [0.914, 9.46, 8.893], [7.845, 2.907, 6.417], [1.449, 3.148, 11.7], [2.12, 10.363, 9.481], [8.814, 4.104, 5.895], [8.344, 1.584, 5.581], [6.611, 7.559, 8.213], [1.002, 4.284, 5.5], [5.262, 9.753, 6.572], [1.362, 9.98, 6.379], [8.335, 0.04, 6.104], [10.143, 5.045, 5.994], [7.819, 1.291, 11.656], [5.351, 8.254, 5.948], [6.13, 4.537, 13.532], [3.464, 10.25, 14.908], [2.798, 0.661, 8.207], [10.015, 4.539, 12.707], [4.771, 10.42, 13.964], [3.657, 1.816, 11.475], [9.176, 7.733, 5.792], [5.084, 4.227, 6.734], [10.095, 8.07, 7.089], [2.203, 3.553, 6.326], [0.196, 9.522, 7.444], [6.27, 3.27, 6.166], [4.989, 9.603, 8.159], [5.053, 2.072, 12.227], [9.394, 0.018, 7.359], [8.608, 1.317, 10.24], [4.368, 5.228, 9.398], [2.123, 1.965, 6.021], [4.178, 5.998, 12.197], [4.476, 9.889, 12.474], [4.998, 1.5, 13.732], [6.756, 10.362, 6.443], [8.835, 9.25, 5.175], [3.648, 7.517, 12.076], [7.615, 1.276, 15.308], [10.26, 2.956, 8.816], [2.582, 0.539, 6.608], [6.294, 7.138, 6.665], [3.13, 9.361, 10.242], [7.734, 7.048, 5.984], [5.293, 3.62, 12.46], [8.454, 3.918, 10.445], [8.624, 4.066, 12.096], [7.461, 4.997, 12.723], [2.692, 5.23, 12.295], [1.475, 0.773, 10.663], [10.331, 5.324, 7.597], [5.048, 5.628, 10.843], [0.768, 5.092, 10.076], [8.766, 2.703, 9.382], [6.44, 3.791, 14.896], [3.7, 4.014, 5.917], [5.267, 8.134, 8.925], [2.13, 10.099, 20.658], [2.06, 7.408, 23.232], [5.557, 0.725, 24.76], [0.309, 1.038, 22.933], [5.556, 3.532, 24.698], [1.713, 6.354, 17.41], [9.06, 2.158, 23.227], [5.488, 1.271, 19.442], [4.035, 10.357, 18.972], [2.057, 0.725, 24.755], [3.555, 3.698, 20.622], [5.466, 1.341, 17.228], [5.561, 8.785, 24.706], [5.56, 7.409, 23.236], [7.218, 2.454, 18.989], [2.273, 7.622, 21.141], [3.81, 10.074, 24.331], [3.98, 5.311, 19.578], [0.311, 10.076, 24.329], [8.912, 2.335, 17.201], [3.809, 1.04, 22.94], [9.06, 5.973, 24.757], [5.554, 5.972, 24.759], [7.313, 8.817, 22.754], [1.478, 0.304, 15.283], [0.309, 6.292, 22.937], [8.771, 0.833, 19.125], [6.148, 8.169, 16.967], [2.058, 5.972, 24.753], [3.809, 6.292, 22.937], [2.056, 3.532, 24.692], [7.308, 6.293, 22.944], [5.536, 2.749, 21.017], [3.802, 3.562, 22.742], [0.306, 4.821, 24.322], [6.996, 10.389, 19.082], [0.309, 8.812, 22.751], [9.109, 2.248, 20.768], [0.269, 3.549, 20.517], [3.805, 4.822, 24.323], [5.558, 2.158, 23.23], [9.013, 7.73, 21.174], [5.888, 4.468, 17.443], [7.31, 10.075, 24.335], [7.052, 5.34, 19.774], [2.058, 2.157, 23.224], [7.176, 9.017, 20.687], [2.062, 8.783, 24.701], [9.058, 3.534, 24.696], [0.304, 3.563, 22.739], [2.165, 0.903, 19.059], [6.622, 2.884, 16.73], [0.246, 9.141, 20.634], [7.513, 7.866, 19.0], [7.307, 3.566, 22.744], [7.309, 1.043, 22.946], [9.061, 8.784, 24.709], [3.695, 7.661, 15.951], [10.268, 4.521, 15.845], [7.307, 4.823, 24.328], [7.489, 3.7, 20.644], [3.92, 9.018, 20.63], [9.235, 4.764, 21.0], [9.064, 0.726, 24.757], [2.262, 6.584, 19.433], [10.042, 4.469, 18.556], [0.444, 7.66, 19.326], [5.498, 10.357, 21.024], [3.708, 2.364, 19.182], [3.818, 8.816, 22.75], [8.907, 10.153, 20.744], [9.06, 7.411, 23.237], [1.748, 1.34, 13.402], [9.088, 6.345, 19.477], [8.911, 9.788, 17.556], [8.01, -0.041, 12.6], [0.97, 3.899, 14.059], [7.97, 8.318, 17.122], [4.467, 9.725, 16.904], [5.596, 6.324, 18.543], [1.947, 2.368, 21.071], [1.734, 4.895, 20.467], [8.878, 6.818, 17.134], [10.407, 3.312, 17.144], [6.059, 9.808, 14.666], [2.033, 7.148, 15.839], [1.879, 5.841, 14.652], [1.138, 8.675, 15.456], [5.078, 5.811, 13.53], [0.224, 0.222, 19.203], [2.223, 0.203, 17.13], [0.975, 2.294, 15.839], [8.151, 10.365, 14.468], [1.03, 2.611, 18.536], [3.773, 7.84, 18.885], [5.563, 7.71, 21.044], [9.93, 0.129, 14.623], [8.228, 8.694, 15.245]]}, "notes_on_the_results": {"known_limit": "Where our DFT code holds a lanthanide's 4f shell in the core, it uses pslibrary's PAW files with an added f projector. That projector was set by agreement with VASP, so a repeat in VASP isn't wholly independent. "}, "run_times": ["melt and quench of 2 cells with the learned potential PET-MAD, 64 runs (170 atoms): 2,054 to 5,430 s each on 4 vCPUs (AMD EPYC, Intel Xeon).", "r²SCAN relaxation in our DFT code, 128 runs (170 atoms): 115 to 960 s each on 16 vCPUs (AMD EPYC, Intel Xeon).", "HSE06 single point in our DFT code, 4 runs (170 atoms): 704 to 1,156 s each on 16 vCPUs (AMD EPYC, Intel Xeon)."]}